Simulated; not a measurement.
{"reaction": "AlCl2(OMe) → AlHCl2 + HCHO", "what": "β-Hydride elimination from OMe in dichloro(methoxo)aluminium, in the gas", "ligands": {"OMe": "methoxo"}, "about": "Each species is calculated as one uncharged molecule in vacuum, in its lowest form found, whatever its form in a real solid, liquid or vapour. Molecules are chosen to fill series, and some have never been made.", "series": ["β-Hydride elimination from OMe in MCl2(OMe), in the gas", "β-Hydride elimination from X in AlCl2X, in the gas", "β-Hydride elimination from OMe in Al(OMe)Z2, in the gas"], "method": {"program": "The DFT code, in Gaussian basis sets, with all electrons and scalar relativity (X2C).", "structures": "Shapes, conformers and spins were searched with the learned potential OrbMol-v2. The lowest few of each spin were then relaxed in PBE0-D3(BJ), which also gave the harmonic vibrations. That used x2c-TZVPPall on C and H, and the energies' basis on other atoms.", "energies": "Single points on those structures, each with a search for lower electronic states, in x2c-TZVPPall (quadruple zeta from K on) with added diffuse functions, and with no counterpoise correction. Open shells are unrestricted, and so is a singlet where that lowers it. Each species has the spin that is lowest in ωB97M-V, which is the main method. ωB97M(2) is a double hybrid.", "CCSD(T)": "On restricted Hartree–Fock orbitals, in x2c-TZVPPall, plus MP2's change on going to x2c-QZVPPall with added diffuse functions. Hf to Hg instead have cc-pwCVTZ-PP and cc-pwCVQZ-PP, with core potentials. The valence is correlated, with any shells just under it, and the rest is frozen. It isn't extrapolated to a complete basis.", "thermal_terms": "An ideal gas at 1 bar, of rigid rotors with PBE0-D3(BJ)'s unscaled harmonic vibrations. The entropy of modes under about 100 cm⁻¹ is damped by Grimme's formula. Only one conformer counts, so entropies and free energies of floppy molecules are rough. All the methods share these terms, and the spin–orbit shift.", "charges_and_bond_orders": "Intrinsic charges and spin populations come from the DFT code's own form of intrinsic atomic orbitals, and bond orders are Wiberg–Mayer indices in similar orbitals.", "spin_orbit_coupling": "Only degenerate radicals' first-order lowering is counted, from their PBE0 orbitals, or for a free atom from the DFT code's built-in PBE atom."}, "check_against_measurements": "This kind of step is unchecked, as the check had no such case. On 16 measured enthalpies of reductive elimination (of H2, CH4, SiH4 or a halogen, mostly from groups 13 and 14), ωB97M-V is off by a mean of 11 kJ/mol (3.7%), and passes the marks that were set beforehand.", "check_of_the_search": "Of 139 random reactions that were searched again, with 2.5 times the effort and other random starts, 0 of 263 species and 2 of 32 saddles came out over 4 kJ/mol lower. The largest fall in a barrier was 41 kJ/mol (13%). The reaction enthalpies moved by a mean of 0.1 kJ/mol (0.04%). That leaves out 1 whose repeat hadn't ended.", "products_less_reactants": {"enthalpy_at_298_K_kJ_per_mol": {"ωB97M-V": 211.6, "PBE0-D3(BJ)": 218.0, "r²SCAN-D4": 220.8, "ωB97M(2)": 209.4, "CCSD(T)": 212.1}, "agreement": "The 5 values agree on its sign. They span 11 kJ/mol, or 5% of ωB97M-V's.", "its_parts_kJ_per_mol": {"ωB97M-V electronic energy": 233.3, "spin–orbit shift": 0.0, "PBE0-D3(BJ) zero-point energy": -23.7, "heating to 298 K": 2.0}, "PBE0-D3(BJ)_entropy_at_298_K_J_per_mol_K": 144, "ωB97M-V_Gibbs_energy_at_1_bar_kJ_per_mol": {"298 K": 169, "500 K": 138, "700 K": 107}, "D3(BJ)_dispersion's_part_of_PBE0's_value_kJ_per_mol": 5.7}, "barrier": {"path": "One step, in the reactant's spin, in which a hydrogen moves from the ligand's β carbon to the centre, through a four-membered ring. No other mechanism was searched, and one may be faster.", "search": "It's the lowest found in 16 tries with the learned potential OrbMol-v2, refined in PBE0-D3(BJ). It was followed downhill to both sides in PBE0-D3(BJ) too.", "check_against_measurements": "This reaction counts as unchecked, as the check had too few cases like it. A check on 9 measured activation energies (of β-hydride elimination from alkyls of B, Al and Ga, and of the decay of SiH4, Si2H6 and GeH4) missed its marks, as only 5 gave a saddle in PBE0. With ωB97M-V added for such saddles, 9 of the same cases give one, and ωB97M-V is off by a mean of 10 kJ/mol (6.3%), and most on Si2H6, whose saddle lies under its products. Its changes between like molecules are 83% off, and too few are clear for a verdict.", "notes": ["In enthalpy the saddle lies below the separate products, so parting those takes more than this barrier."], "from_the_separate_reactants_to_the_saddle_without_tunnelling": {"enthalpy_at_298_K_kJ_per_mol": {"ωB97M-V": 180.5, "PBE0-D3(BJ)": 179.8, "r²SCAN-D4": 173.8, "ωB97M(2)": 182.2, "CCSD(T)": 185.1}, "agreement": "The 5 values agree on its sign. They span 11 kJ/mol, or 6% of ωB97M-V's.", "its_parts_kJ_per_mol": {"ωB97M-V electronic energy": 197.9, "spin–orbit shift": 0.0, "PBE0-D3(BJ) zero-point energy": -15.7, "heating to 298 K": -1.7}, "PBE0-D3(BJ)_entropy_at_298_K_J_per_mol_K": -9, "ωB97M-V_Gibbs_energy_at_1_bar_kJ_per_mol": {"298 K": 183, "500 K": 184, "700 K": 185}, "D3(BJ)_dispersion's_part_of_PBE0's_value_kJ_per_mol": -1.7}, "saddle_in_PBE0-D3(BJ)": {"imaginary_wavenumber_cm⁻¹": 388, "breaking": [{"bond": "C–H", "length_Å": 2.126, "order": 0.13}, {"bond": "Al–O", "length_Å": 1.933, "order": 0.34}], "forming": [{"bond": "Al–H", "length_Å": 1.63, "order": 0.66}], "moving_hydrogen's_intrinsic_charge_e": -0.26, "centre's_intrinsic_charge_e": 0.97, "atoms_Å": "Al 0.000 0.000 0.000; Cl 0.688 1.300 -1.498; Cl 0.573 0.256 1.994; C -0.449 -2.124 -1.020; O 0.603 -1.778 -0.461; H -0.996 -3.007 -0.669; H -0.784 -1.661 -1.956; H -1.540 -0.477 -0.233"}}, "rates": {"method": "Transition-state theory for this one path, with no tunnelling or recrossing. It's capped where the step or its reverse would outrun the collisions of hard spheres 5 Å across. It's the forward rate alone, in the high-pressure limit, so a small molecule at a reactor's pressure can be far slower, and a surface far faster. The rates aren't checked against measurements, and an error of 10 kJ/mol changes one 8-fold at 300 °C. The methods share their entropies, whose error can be tenfold too, and isn't in the spread.", "200 °C": {"log10_of_the_rate_per_s": {"ωB97M-V": -7.3, "PBE0-D3(BJ)": -7.2, "r²SCAN-D4": -6.8, "ωB97M(2)": -7.5, "CCSD(T)": -7.8}, "spread_across_methods_in_powers_of_ten": 1.1, "in_ωB97M-V": {"set_by": "the saddle", "ΔH_kJ_per_mol": 180, "log10_of_the_prefactor_of_exp(−ΔH/RT)_per_s": 12.6}}, "300 °C": {"log10_of_the_rate_per_s": {"ωB97M-V": -3.7, "PBE0-D3(BJ)": -3.7, "r²SCAN-D4": -3.1, "ωB97M(2)": -3.9, "CCSD(T)": -4.1}, "spread_across_methods_in_powers_of_ten": 1.0, "in_ωB97M-V": {"set_by": "the saddle", "ΔH_kJ_per_mol": 180, "log10_of_the_prefactor_of_exp(−ΔH/RT)_per_s": 12.7}}, "400 °C": {"log10_of_the_rate_per_s": {"ωB97M-V": -1.2, "PBE0-D3(BJ)": -1.1, "r²SCAN-D4": -0.7, "ωB97M(2)": -1.3, "CCSD(T)": -1.5}, "spread_across_methods_in_powers_of_ten": 0.9, "in_ωB97M-V": {"set_by": "the saddle", "ΔH_kJ_per_mol": 180, "log10_of_the_prefactor_of_exp(−ΔH/RT)_per_s": 12.8}}}, "species": [{"species": "AlCl2(OMe)", "name": "dichloro(methoxo)aluminium", "formula": "CH3AlCl2O", "spin": "singlet", "starts_relaxed": {"by the learned potential": 24, "by DFT, until clearly higher": 3}, "in_PBE0-D3(BJ)": {"bonds_to_the_centre": [{"ligand": "Cl", "count": 2, "distances_Å": {"Al–Cl": 2.079}, "bond_order": 0.94, "relaxed_force_constant_N_per_m": 270, "ligand's_intrinsic_charge_e": -0.37}, {"ligand": "OMe", "count": 1, "distances_Å": {"Al–O": 1.665}, "bond_order": 0.8, "relaxed_force_constant_N_per_m": 434, "ligand's_intrinsic_charge_e": -0.48}], "angles_degrees": {"Cl–Al–Cl": [120], "Cl–Al–O": [119, 121]}, "centre's_charge_e": {"intrinsic": 1.2, "Bader": 2.45}, "dipole_moment_D": 1.7, "highest_filled_level_eV": -8.69, "orbital_gap_eV": 7.54, "zero_point_energy_kJ_per_mol": 119.7, "entropy_at_298_K_J_per_mol_K": 363, "strongest_harmonic_infrared_bands_[cm⁻¹,km/mol]": [[620, 204], [775, 82], [1177, 111], [1229, 237], [3022, 69]], "atoms_Å": "Al 0.000 0.000 0.000; Cl -0.703 1.712 -0.949; Cl 1.311 0.158 1.594; C -1.327 -1.986 -1.521; O -0.479 -1.511 -0.508; H -2.131 -2.578 -1.078; H -0.762 -2.629 -2.200; H -1.774 -1.175 -2.104"}}, {"species": "AlHCl2", "name": "dichlorohydridoaluminium", "formula": "HAlCl2", "spin": "singlet", "starts_relaxed": {"by the learned potential": 16, "by DFT, until clearly higher": 3}, "in_PBE0-D3(BJ)": {"bonds_to_the_centre": [{"ligand": "H", "count": 1, "distances_Å": {"Al–H": 1.561}, "bond_order": 0.88, "relaxed_force_constant_N_per_m": 231, "ligand's_intrinsic_charge_e": -0.23}, {"ligand": "Cl", "count": 2, "distances_Å": {"Al–Cl": 2.081}, "bond_order": 0.97, "relaxed_force_constant_N_per_m": 269, "ligand's_intrinsic_charge_e": -0.36}], "angles_degrees": {"Cl–Al–Cl": [118], "Cl–Al–H": [121]}, "centre's_charge_e": {"intrinsic": 0.96, "Bader": 2.33}, "dipole_moment_D": 1.05, "highest_filled_level_eV": -9.34, "orbital_gap_eV": 7.85, "zero_point_energy_kJ_per_mol": 25.9, "entropy_at_298_K_J_per_mol_K": 289, "strongest_harmonic_infrared_bands_[cm⁻¹,km/mol]": [[450, 102], [481, 42], [583, 36], [655, 290], [2009, 100]], "atoms_Å": "Al 0.000 0.000 0.000; H 0.319 0.929 -1.214; Cl 1.432 -0.376 1.463; Cl -1.868 -0.896 0.199"}}, {"species": "HCHO", "name": "formaldehyde", "formula": "CH2O", "smiles": "C=O", "spin": "singlet"}], "run_times": ["search over shapes, conformers and spins, with the learned potential OrbMol-v2, 3 runs (4 to 8 atoms): 12 to 46 s each on 4 vCPUs (AMD EPYC, Intel Xeon).", "PBE0-D3(BJ) relaxations and vibrations, in the DFT code, 3 runs (4 to 8 atoms): 8 to 185 s each on 4 vCPUs (AMD EPYC).", "single points in four functionals, with PBE0's charges and bond orders, in the DFT code, 4 runs (4 to 8 atoms): 11 to 50 s each on 4 vCPUs (AMD EPYC).", "CCSD(T) in a triple-zeta basis, and MP2 in a quadruple-zeta one, in the DFT code, 2 runs (8 atoms): 29 to 33 s each on 8 vCPUs (AMD EPYC).", "CCSD(T) in a triple-zeta basis, and MP2 in a quadruple-zeta one, in the DFT code, 2 runs (4 atoms): 4 to 13 s each on 4 vCPUs (AMD EPYC).", "search for the saddle point, with the learned potential OrbMol-v2 (8 atoms): 112 s on 4 vCPUs (AMD EPYC).", "PBE0-D3(BJ) saddle search and vibrations, in the DFT code (8 atoms): 195 s on 4 vCPUs (AMD EPYC)."]}